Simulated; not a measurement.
{"formula": "CsLiSe", "space_group": "P4/nmm", "property": "refractive index and optical absorption", "method": {"name": "r²SCAN+rVV10 by independent particles, moved to HSE06's gap, without excitons, local fields, phonons or spin–orbit coupling", "program": "dft", "known_error": "In our tests on 54 crystals with direct gaps over 1.2 eV, it missed the refractive index measured below the gap by 3% on average, while Abbe numbers were about a quarter too high, and absorption near the edge was often only half the measured."}, "notes": ["The onsets share the error of HSE06's gap. In our tests on 150 semiconductors to which it gave 1 to 4 eV, HSE06 missed the measured gap by 0.3 eV on average, and was up to about 1 eV too narrow in ionic ones.", "The remaining notes are on the crystal's structure and ground state.", "The gap in r²SCAN+rVV10 is typically 20 to 30% too narrow, by our tests."], "caution": "Some of these results are doubtful; see the notes after them.", "structure": {"origin_choice": 2, "cell": {"a": 4.645, "c": 7.874}, "sites": [["Cs", "2c", 0.25, 0.25, 0.346], ["Li", "2a", 0.75, 0.25, 0], ["Se", "2c", 0.25, 0.25, 0.8326]], "relaxed_in": "r²SCAN+rVV10", "starting_structure": "a calculated one, made by putting other elements into a structure from the Materials Project or the Crystallography Open Database and relaxing it with the learned potential PET-OMat"}, "values": {"refractive_index_at_long_wavelengths": 2.04, "electronic_permittivity": 4.18, "refractive_index_at_589_nm": 2.13, "refractive_index_at_589_nm_by_polarisation": {"across c": 2.13, "along c": 2.12}, "birefringence_at_long_wavelengths": 0.01, "birefringence_at_589_nm": 0.015, "abbe_number": 17, "onset_of_direct_absorption_at_1_per_μm_eV": 3.31, "onset_above_band_gap_eV": 0.03, "onset_of_direct_absorption_at_10_per_μm_eV": 4.25, "direct_absorption_at_589_nm_per_μm": 0, "efficiency_of_an_ideal_solar_cell_0.5_μm_thick_by_direct_absorption_percent": 1.8}, "ground_state": {"method": "r²SCAN+rVV10", "program": "dft", "energy_above_hull_meV_per_atom": 0, "magnetic_order": "none"}, "notes_on_the_results": {"notes": ["Every transition is moved up by 0.60 eV, which makes the least direct gap 3.28 eV, as in HSE06. That is also its band gap.", "The transition across r²SCAN+rVV10's least direct gap, at Z, is allowed: its Kane energy 2|p|²/m is 1.10 eV, as a mean over polarisations (1.6 across c and 0.00 along c). That is summed over the 2 transitions within about 0.03 eV of the lowest.", "Some polarisation reaches 1 per μm at 3.29 eV, and at 4.07 eV all of them do, a spread of 0.77 eV. By axis, it is first reached at 3.29 eV across c and 4.07 eV along c. In between, the strongest absorption falls back to 2.0 per μm, at 3.65 eV.", "Up to 10 eV, the mean ε₂, smoothed by 0.1 eV, has a peak of 9.4 at 6.0 eV.", "Spin–orbit coupling, which is left out, narrows the least direct gap by 0.14 eV, and may move the onsets by as much.", "The remaining notes are on the crystal's structure and ground state.", "An estimate puts this formula's other structure higher. It rests on a stored DFT result in the DFT code's r²SCAN, shifted by a fit to the scale of the DFT code's r²SCAN+rVV10. Only the shift depends on a structure that a learned potential relaxed."]}, "run_times": {"this_property": ["HSE06 single point with band energies (6 atoms, 75 k-points, bands at 4 k-points): 12 s on 16 vCPUs (Intel Xeon).", "r²SCAN+rVV10 single point with independent-particle optics (6 atoms, 100 k-points, 50-point k-mesh for the optics, 59 bands, k·p interpolation between the k-points): 23 s on 4 vCPUs (Intel Xeon).", "r²SCAN+rVV10 single point with independent-particle optics (6 atoms, 100 k-points, 1 k-point for the optics, 14 empty bands): 11 s on 4 vCPUs (Intel Xeon).", "Together these used 5.5 vCPU-minutes."]}}